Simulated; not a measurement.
{"series": "Ions by the loss of L from InMe3L (L neutral), in the gas", "what_changes": "the ligand L", "about": "These values are gathered from the members' own records, and the series may have further members that aren't given here. A pair of members is compared in the methods that have both. The methods disagree on it if two put it in opposite orders, each by more than any stated margin, and it's otherwise too close to tell if one is within that margin. Signs are counted likewise. A percentage is null where the mean size is within the margin. Agreement between methods doesn't show that they're right.", "quantities": [{"quantity": "the threshold at 0 K of dissociative ionisation, in eV", "methods_and_checks": ["A threshold is the least energy that an electron has to bring for the parts at rest, with no barrier or resonance calculated, and a negative one means that the step gives out energy. Single points in PySCF, in a triple-zeta basis with diffuse functions (quadruple zeta for CCSD(T)), on ωB97X-D3(BJ) structures, with a shared spin–orbit shift and, unless the value is vertical, zero-point energy. A member may never have been made. Each ion has the lowest form that any start reached. Other isomers weren't searched for, and may lie lower. The check that follows covers only the members that are marked as within it. On 16 measured thresholds of dissociative ionisation (of halomethanes, three hydrides and three carbonyls), ωB97M-V is off by a mean of 0.25 eV (2.1%), which passes the limit of 3% that was set beforehand, as do its trends."], "members": [{"member": "e⁻ + InMe3(C2H4) → InMe3⁺ + C2H4 + 2 e⁻ (L = C2H4, ethylene)", "ωB97M-V": 8.34, "PBE0-D3(BJ)": 8.17, "r²SCAN-D4": 8.07, "B2GP-PLYP-D3(BJ)": 8.24, "CCSD(T)": 8.36}, {"member": "e⁻ + InMe3(CO) → InMe3⁺ + CO + 2 e⁻ (L = CO, carbonyl)", "ωB97M-V": 8.23, "PBE0-D3(BJ)": 8.08, "r²SCAN-D4": 7.97, "B2GP-PLYP-D3(BJ)": 8.15, "CCSD(T)": 8.27}, {"member": "e⁻ + InMe3(PH3) → InMe3⁺ + PH3 + 2 e⁻ (L = PH3, phosphine)", "ωB97M-V": 8.34, "PBE0-D3(BJ)": 8.23, "r²SCAN-D4": 8.1, "B2GP-PLYP-D3(BJ)": 8.31, "CCSD(T)": 8.39}, {"member": "e⁻ + InMe3(PMe3) → InMe3⁺ + PMe3 + 2 e⁻ (L = PMe3, trimethylphosphine)", "ωB97M-V": 8.76, "PBE0-D3(BJ)": 8.68, "r²SCAN-D4": 8.53, "B2GP-PLYP-D3(BJ)": 8.76}, {"member": "e⁻ + InMe3(NH3) → InMe3⁺ + NH3 + 2 e⁻ (L = NH3, ammine)", "ωB97M-V": 8.69, "PBE0-D3(BJ)": 8.51, "r²SCAN-D4": 8.42, "B2GP-PLYP-D3(BJ)": 8.58, "CCSD(T)": 8.73}, {"member": "e⁻ + InMe3(NHMe2) → InMe3⁺ + HNMe2 + 2 e⁻ (L = NHMe2, dimethylamine)", "ωB97M-V": 8.87, "PBE0-D3(BJ)": 8.66, "r²SCAN-D4": 8.58, "B2GP-PLYP-D3(BJ)": 8.79, "CCSD(T)": 8.95}, {"member": "e⁻ + InMe3(NMe3) → InMe3⁺ + NMe3 + 2 e⁻ (L = NMe3, trimethylamine)", "ωB97M-V": 8.91, "PBE0-D3(BJ)": 8.67, "r²SCAN-D4": 8.59, "B2GP-PLYP-D3(BJ)": 8.84}, {"member": "e⁻ + InMe3(py) → InMe3⁺ + pyridine + 2 e⁻ (L = py, pyridine)", "ωB97M-V": 8.79, "PBE0-D3(BJ)": 8.6, "r²SCAN-D4": 8.53, "B2GP-PLYP-D3(BJ)": 8.74}, {"member": "e⁻ + InMe3(NCMe) → InMe3⁺ + MeCN + 2 e⁻ (L = NCMe, acetonitrile)", "ωB97M-V": 8.52, "PBE0-D3(BJ)": 8.33, "r²SCAN-D4": 8.25, "B2GP-PLYP-D3(BJ)": 8.43, "CCSD(T)": 8.57}, {"member": "e⁻ + InMe3(OH2) → InMe3⁺ + H2O + 2 e⁻ (L = OH2, aqua)", "ωB97M-V": 8.46, "PBE0-D3(BJ)": 8.26, "r²SCAN-D4": 8.2, "B2GP-PLYP-D3(BJ)": 8.33, "CCSD(T)": 8.48}, {"member": "e⁻ + InMe3(OMe2) → InMe3⁺ + Me2O + 2 e⁻ (L = OMe2, dimethyl ether)", "ωB97M-V": 8.6, "PBE0-D3(BJ)": 8.37, "r²SCAN-D4": 8.31, "B2GP-PLYP-D3(BJ)": 8.51, "CCSD(T)": 8.67}, {"member": "e⁻ + InMe3(thf) → InMe3⁺ + THF + 2 e⁻ (L = thf, tetrahydrofuran)", "ωB97M-V": 8.67, "PBE0-D3(BJ)": 8.43, "r²SCAN-D4": 8.36, "B2GP-PLYP-D3(BJ)": 8.58}, {"member": "e⁻ + InMe3(SMe2) → InMe3⁺ + Me2S + 2 e⁻ (L = SMe2, dimethyl sulfide)", "ωB97M-V": 8.61, "PBE0-D3(BJ)": 8.47, "r²SCAN-D4": 8.36, "B2GP-PLYP-D3(BJ)": 8.56, "CCSD(T)": 8.66}], "agreement": {"margin": 0.05, "all methods": {"on_each_member's_sign": {"agree": 13, "disagree": 0}, "on_each_pair's_order": {"agree": 64, "disagree": 0, "too_close_to_tell": 14}}, "PBE0-D3(BJ) against ωB97M-V": {"on_each_member's_sign": {"agree": 13, "disagree": 0}, "on_each_pair's_order": {"agree": 67, "disagree": 0, "too_close_to_tell": 11}, "mean_difference": -0.179, "mean_absolute_difference_as_percent_of_the_mean_size": 2.1, "mean_absolute_difference_in_changes_between_members_as_percent_of_their_mean_size": 22.6}, "r²SCAN-D4 against ωB97M-V": {"on_each_member's_sign": {"agree": 13, "disagree": 0}, "on_each_pair's_order": {"agree": 68, "disagree": 0, "too_close_to_tell": 10}, "mean_difference": -0.271, "mean_absolute_difference_as_percent_of_the_mean_size": 3.1, "mean_absolute_difference_in_changes_between_members_as_percent_of_their_mean_size": 11.9}, "B2GP-PLYP-D3(BJ) against ωB97M-V": {"on_each_member's_sign": {"agree": 13, "disagree": 0}, "on_each_pair's_order": {"agree": 68, "disagree": 0, "too_close_to_tell": 10}, "mean_difference": -0.0746, "mean_absolute_difference_as_percent_of_the_mean_size": 0.9, "mean_absolute_difference_in_changes_between_members_as_percent_of_their_mean_size": 15.8}, "CCSD(T) against ωB97M-V": {"on_each_member's_sign": {"agree": 9, "disagree": 0}, "on_each_pair's_order": {"agree": 34, "disagree": 0, "too_close_to_tell": 2}, "mean_difference": 0.0467, "mean_absolute_difference_as_percent_of_the_mean_size": 0.5, "mean_absolute_difference_in_changes_between_members_as_percent_of_their_mean_size": 9.8}}}, {"quantity": "the threshold at 0 K of dissociative attachment, with the electron on what remains, in eV", "methods_and_checks": ["A threshold is the least energy that an electron has to bring for the parts at rest, with no barrier or resonance calculated, and a negative one means that the step gives out energy. Single points in PySCF, in a triple-zeta basis with diffuse functions (quadruple zeta for CCSD(T)), on ωB97X-D3(BJ) structures, with a shared spin–orbit shift and, unless the value is vertical, zero-point energy. A member may never have been made. Each ion has the lowest form that any start reached. Other isomers weren't searched for, and may lie lower. Thresholds of attachment aren't checked against measurements."], "members": [{"member": "e⁻ + InMe3(C2H4) → InMe3⁻ + C2H4 (L = C2H4, ethylene)", "ωB97M-V": 0.06, "PBE0-D3(BJ)": 0.03, "r²SCAN-D4": -0.05, "B2GP-PLYP-D3(BJ)": 0.09, "CCSD(T)": 0.0}, {"member": "e⁻ + InMe3(CO) → InMe3⁻ + CO (L = CO, carbonyl)", "ωB97M-V": -0.04, "PBE0-D3(BJ)": -0.06, "r²SCAN-D4": -0.15, "B2GP-PLYP-D3(BJ)": -0.01, "CCSD(T)": -0.1}, {"member": "e⁻ + InMe3(PH3) → InMe3⁻ + PH3 (L = PH3, phosphine)", "ωB97M-V": 0.07, "PBE0-D3(BJ)": 0.09, "r²SCAN-D4": -0.02, "B2GP-PLYP-D3(BJ)": 0.16, "CCSD(T)": 0.02}, {"member": "e⁻ + InMe3(PMe3) → InMe3⁻ + PMe3 (L = PMe3, trimethylphosphine)", "ωB97M-V": 0.49, "PBE0-D3(BJ)": 0.54, "r²SCAN-D4": 0.41, "B2GP-PLYP-D3(BJ)": 0.61}, {"member": "e⁻ + InMe3(NH3) → InMe3⁻ + NH3 (L = NH3, ammine)", "ωB97M-V": 0.42, "PBE0-D3(BJ)": 0.37, "r²SCAN-D4": 0.3, "B2GP-PLYP-D3(BJ)": 0.43, "CCSD(T)": 0.37}, {"member": "e⁻ + InMe3(NHMe2) → InMe3⁻ + HNMe2 (L = NHMe2, dimethylamine)", "ωB97M-V": 0.6, "PBE0-D3(BJ)": 0.52, "r²SCAN-D4": 0.46, "B2GP-PLYP-D3(BJ)": 0.63, "CCSD(T)": 0.59}, {"member": "e⁻ + InMe3(NMe3) → InMe3⁻ + NMe3 (L = NMe3, trimethylamine)", "ωB97M-V": 0.63, "PBE0-D3(BJ)": 0.53, "r²SCAN-D4": 0.47, "B2GP-PLYP-D3(BJ)": 0.69}, {"member": "e⁻ + InMe3(py) → InMe3⁻ + pyridine (L = py, pyridine)", "ωB97M-V": 0.52, "PBE0-D3(BJ)": 0.46, "r²SCAN-D4": 0.41, "B2GP-PLYP-D3(BJ)": 0.58}, {"member": "e⁻ + InMe3(NCMe) → InMe3⁻ + MeCN (L = NCMe, acetonitrile)", "ωB97M-V": 0.25, "PBE0-D3(BJ)": 0.19, "r²SCAN-D4": 0.13, "B2GP-PLYP-D3(BJ)": 0.28, "CCSD(T)": 0.2}, {"member": "e⁻ + InMe3(OH2) → InMe3⁻ + H2O (L = OH2, aqua)", "ωB97M-V": 0.19, "PBE0-D3(BJ)": 0.12, "r²SCAN-D4": 0.08, "B2GP-PLYP-D3(BJ)": 0.18, "CCSD(T)": 0.12}, {"member": "e⁻ + InMe3(OMe2) → InMe3⁻ + Me2O (L = OMe2, dimethyl ether)", "ωB97M-V": 0.33, "PBE0-D3(BJ)": 0.23, "r²SCAN-D4": 0.19, "B2GP-PLYP-D3(BJ)": 0.35, "CCSD(T)": 0.3}, {"member": "e⁻ + InMe3(thf) → InMe3⁻ + THF (L = thf, tetrahydrofuran)", "ωB97M-V": 0.4, "PBE0-D3(BJ)": 0.29, "r²SCAN-D4": 0.24, "B2GP-PLYP-D3(BJ)": 0.43}, {"member": "e⁻ + InMe3(SMe2) → InMe3⁻ + Me2S (L = SMe2, dimethyl sulfide)", "ωB97M-V": 0.34, "PBE0-D3(BJ)": 0.33, "r²SCAN-D4": 0.24, "B2GP-PLYP-D3(BJ)": 0.41, "CCSD(T)": 0.3}], "agreement": {"margin": 0.05, "all methods": {"on_each_member's_sign": {"agree": 10, "disagree": 0, "too_close_to_tell": 3}, "on_each_pair's_order": {"agree": 64, "disagree": 0, "too_close_to_tell": 14}}, "PBE0-D3(BJ) against ωB97M-V": {"on_each_member's_sign": {"agree": 11, "disagree": 0, "too_close_to_tell": 2}, "on_each_pair's_order": {"agree": 67, "disagree": 0, "too_close_to_tell": 11}, "mean_difference": -0.0477, "mean_absolute_difference_as_percent_of_the_mean_size": 17.5, "mean_absolute_difference_in_changes_between_members_as_percent_of_their_mean_size": 22.3}, "r²SCAN-D4 against ωB97M-V": {"on_each_member's_sign": {"agree": 10, "disagree": 0, "too_close_to_tell": 3}, "on_each_pair's_order": {"agree": 68, "disagree": 0, "too_close_to_tell": 10}, "mean_difference": -0.119, "mean_absolute_difference_as_percent_of_the_mean_size": 35.7, "mean_absolute_difference_in_changes_between_members_as_percent_of_their_mean_size": 11.3}, "B2GP-PLYP-D3(BJ) against ωB97M-V": {"on_each_member's_sign": {"agree": 12, "disagree": 0, "too_close_to_tell": 1}, "on_each_pair's_order": {"agree": 68, "disagree": 0, "too_close_to_tell": 10}, "mean_difference": 0.0438, "mean_absolute_difference_as_percent_of_the_mean_size": 13.6, "mean_absolute_difference_in_changes_between_members_as_percent_of_their_mean_size": 15.6}, "CCSD(T) against ωB97M-V": {"on_each_member's_sign": {"agree": 6, "disagree": 0, "too_close_to_tell": 3}, "on_each_pair's_order": {"agree": 34, "disagree": 0, "too_close_to_tell": 2}, "mean_difference": -0.0467, "mean_absolute_difference_as_percent_of_the_mean_size": 18.3, "mean_absolute_difference_in_changes_between_members_as_percent_of_their_mean_size": 8.6}}}]}